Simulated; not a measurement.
{"material": "amorphous SiO₂/largely crystalline HfO₂ with an oxide layer of 75% Ta and 25% Ba", "family": "dipole layers between amorphous silica and largely crystalline hafnia", "design": {"dopant": "Ta", "codopant": "Ba", "share": 25}, "added_cations_1e14_per_cm2": {"Ba": 1.81, "Ta": 5.44}, "method": "Learned potentials made this structure. NEP89 quenched the two films, and PET-MAD relaxed them, and then, with every mass set to 25 u, melted the middle of the stack at 5000 K, held it at 3200 K for 4.5 ps, cooled it to 1400 K in 9 ps and then to 100 K, and relaxed it. r²SCAN at 500 eV (PAW, Γ point, dipole correction) then relaxed it for up to 12 steps, towards 0.12 eV/Å. Atoms tagged 0 stayed where the potentials put them, and those tagged 2 moved as one body. The undoped stacks' and crystalline oxides' values were calculated beforehand in the DFT code, with the same PAW files. A threshold shift is the vacuum step of a blank, which is the same stack with a layer of HfO₂, less this stack's.", "check_against_measurements": "This method missed its check: for six elements, differences between mean shifts were 0.32 V off, where 0.25 was allowed and predicting no change gives 0.44. That supports a large change's direction, and not its size. The other quantities are unchecked. No measured shift was compared for Ba.", "limits": "There is no silicon channel, gate metal or fixed charge, and the layer was put at the interface by hand. The potentials have no explicit long-range electrostatics. PET-MAD's energies favour large dipoles more than r²SCAN's do, so it probably exaggerates differences between layers. The slab's free faces can set its gap. The melt's height is fixed by an assumed volume for each oxide, which the added thickness mostly repeats.", "note": "This is one small glass. Its step scatters from glass to glass by 0.6 to 1.2 V, depending on the layer, so only the mean of many is a prediction. A state's shares are as the DFT code divides it among the atoms, and another division would give other shares.", "zero_of_the_shifts": "The blank only adds HfO₂ to HfO₂, which should shift nothing, yet its vacuum step lies 0.26 ± 0.05 V from that of the stack with no layer, for an unknown cause. So the zero of these shifts is unsure by about that much, and those from the blank were mostly more negative than the measured ones.", "threshold_shift_of_all_cells_V": {"mean": -0.51, "standard_error": 0.082, "cells": 127, "mean_from_the_stack_with_no_layer": -0.246}, "r2SCAN": {"vacuum_step_hafnia_less_silica_eV": 0.524, "slab_gap_eV": 3.674, "highest_filled_state_shares": {"Si": 0.0, "O": 0.95, "Hf": 0.05, "Ta": 0.0, "Ba": 0.0}, "lowest_empty_state_shares": {"Si": 0.27, "O": 0.71, "Hf": 0.0, "Ta": 0.01, "Ba": 0.01}, "threshold_shift_V": -1.376, "largest_force_left_eV_per_angstrom": 0.08, "dopants": {"Ba": {"effective_coordination_number": 5.24, "oxygen_bond_angstrom": 2.67, "share_of_its_oxygens_on_Si": 0.18, "share_of_its_oxygens_on_Hf": 0.09}, "Ta": {"effective_coordination_number": 4.6, "oxygen_bond_angstrom": 1.931, "share_of_its_oxygens_on_Si": 0.0, "share_of_its_oxygens_on_Hf": 0.57}}, "Si_O_Si_bridges": 48, "oxygens_on_one_Si": 0, "O_O_bonds": 0}, "structure_from_the_learned_potentials": {"cell_angstrom": [10.5, 10.5, 30.0], "elements": "Si O Si O O O O O O Si O O O O Si Si O Si O Si O O O O Si O Si Si O O Si O O Si Si Si O O O Si O Si O O O Si Si Si Si O O O O O O O O O O O Si Si O O Si O O Si O O O O O O O Hf Hf O O Hf O O O Hf O O Hf O Hf O O Hf O Hf O O Hf Hf O O Hf O O Hf O O O O Hf Hf Hf O O O O O Hf O Hf O O O O O O O O Hf Hf O O O Hf Hf Hf O O O O O O Hf Hf O O O O Ta Ba O Ba Ta O O Ta Ta O O O O Ta O O O Ta O O O O", "tags": "0001010000110101000111100111100111110110010100100001100100011101111000111121211111212121212121111122121121212222111221222221121112212212122212221111111111111111111111111", "positions_angstrom": [[9.522, 5.212, 6.547], [1.116, 10.161, 7.757], [8.882, 2.516, 6.54], [1.521, 9.87, 11.918], [2.77, 6.05, 5.714], [8.248, 2.927, 12.528], [8.828, 3.955, 5.763], [6.67, 3.954, 9.113], [2.35, 8.626, 5.832], [1.227, 9.735, 6.168], [0.472, 7.493, 12.61], [9.231, 5.5, 12.639], [7.623, 1.512, 6.273], [4.594, 8.309, 10.181], [9.323, 7.994, 6.486], [3.401, 4.424, 9.285], [2.025, 3.406, 5.452], [4.542, 7.228, 8.997], [2.175, 1.933, 7.502], [2.681, 0.393, 11.315], [8.617, 1.194, 10.625], [0.766, 1.887, 9.653], [2.312, 1.908, 11.744], [5.944, 7.46, 8.179], [6.15, 8.318, 6.799], [4.077, 10.298, 11.853], [9.444, 7.055, 12.147], [10.292, 8.037, 9.537], [2.747, 0.291, 9.69], [8.635, 5.38, 7.914], [1.447, 2.0, 6.045], [7.397, 9.374, 10.587], [6.222, 2.086, 11.04], [7.254, 9.208, 12.204], [9.242, 4.044, 11.875], [1.343, 2.87, 10.834], [1.71, 0.561, 5.324], [4.277, 3.108, 9.616], [5.816, 8.539, 12.537], [3.375, 7.465, 6.282], [9.518, 6.581, 5.704], [7.577, 1.622, 11.807], [7.717, 8.217, 6.379], [4.25, 5.762, 9.646], [3.365, 7.484, 7.908], [2.111, 4.739, 6.428], [1.617, 8.234, 11.708], [8.258, 4.146, 8.89], [6.875, 0.624, 7.439], [3.033, 4.495, 7.724], [9.944, 7.774, 7.992], [7.402, 0.274, 12.746], [0.262, 3.446, 11.92], [5.924, 9.937, 6.891], [8.842, 2.826, 8.138], [9.929, 9.575, 9.902], [4.935, 7.755, 5.827], [0.576, 4.932, 6.926], [10.242, 9.147, 5.798], [1.315, 7.864, 10.136], [8.499, 10.296, 9.821], [5.808, 2.652, 9.568], [5.98, 1.523, 8.431], [9.397, 7.081, 10.518], [4.429, 8.709, 11.728], [8.925, 4.307, 10.331], [8.404, 8.169, 12.719], [1.67, 0.915, 8.655], [10.326, 1.927, 6.168], [8.086, 10.448, 8.284], [2.077, 4.184, 10.217], [3.113, 7.85, 12.219], [10.453, 8.872, 18.523], [10.058, 6.314, 19.143], [1.361, 4.682, 24.671], [1.343, 10.476, 19.156], [8.367, 6.128, 23.141], [1.309, 1.139, 17.231], [3.131, 1.287, 18.968], [9.997, 7.855, 20.549], [8.506, 1.324, 16.668], [1.382, 1.122, 20.926], [6.61, 2.292, 22.665], [10.074, 2.459, 20.569], [1.355, 2.239, 24.608], [8.264, 6.868, 17.3], [3.11, 3.535, 24.247], [1.43, 6.398, 21.002], [6.611, 3.542, 24.252], [4.892, 3.57, 20.921], [4.864, 9.933, 24.668], [3.096, 2.561, 20.576], [10.108, 7.534, 22.65], [3.072, 7.929, 20.538], [8.38, 1.291, 21.119], [1.284, 8.976, 20.688], [6.776, 2.265, 17.274], [4.926, 10.374, 19.158], [6.614, 10.262, 22.854], [8.367, 9.94, 24.665], [6.674, 2.345, 20.563], [3.114, 5.006, 22.856], [0.169, 2.887, 15.661], [6.714, 7.837, 20.509], [10.111, 10.261, 22.844], [8.342, 6.388, 21.006], [3.109, 2.285, 22.66], [8.404, 3.698, 20.444], [4.865, 0.876, 23.145], [10.114, 8.788, 24.234], [1.362, 0.873, 23.133], [10.103, 2.288, 22.654], [5.98, 3.402, 15.866], [2.936, 0.996, 15.062], [8.356, 8.91, 20.529], [8.363, 2.246, 24.617], [4.865, 6.124, 23.144], [4.875, 5.732, 17.537], [3.116, 8.787, 24.238], [6.625, 7.54, 22.659], [3.118, 7.533, 22.655], [3.116, 10.258, 22.847], [4.858, 4.685, 24.676], [4.905, 8.94, 20.699], [4.741, 6.392, 20.935], [1.364, 7.492, 24.603], [4.874, 1.066, 20.923], [1.371, 5.166, 19.38], [8.421, 5.07, 19.007], [8.374, 7.496, 24.616], [6.614, 5.012, 22.862], [6.252, 8.685, 18.575], [8.362, 0.88, 23.139], [1.364, 6.119, 23.137], [4.889, 4.99, 19.484], [4.857, 2.242, 24.621], [6.639, 1.06, 19.007], [4.87, 7.492, 24.614], [8.364, 4.69, 24.672], [10.113, 5.006, 22.851], [3.114, 4.09, 19.115], [6.62, 8.79, 24.244], [10.11, 3.536, 24.243], [1.365, 9.933, 24.658], [10.118, 1.22, 18.988], [9.769, 8.426, 15.563], [4.213, 4.536, 13.82], [2.941, 7.45, 16.972], [0.571, 10.483, 14.843], [1.792, 8.74, 16.43], [1.511, 4.728, 14.516], [3.161, 1.72, 16.672], [3.233, 6.258, 15.561], [6.149, 6.318, 15.501], [4.794, 4.841, 15.469], [6.213, 7.123, 17.241], [4.668, 8.22, 16.728], [0.955, 6.273, 16.951], [1.32, 3.681, 20.832], [3.104, 9.284, 18.878], [10.085, 7.607, 17.12], [3.301, 3.552, 16.298], [6.672, 6.226, 19.106], [6.335, 3.627, 18.848], [9.95, 2.394, 17.267], [8.407, 3.691, 17.454], [2.805, 6.716, 18.86], [10.478, 3.77, 18.711], [4.929, 1.077, 17.155]]}, "structure_after_r2SCAN": {"cell_angstrom": [10.5, 10.5, 30.0], "elements": "Si O Si O O O O O O Si O O O O Si Si O Si O Si O O O O Si O Si Si O O Si O O Si Si Si O O O Si O Si O O O Si Si Si Si O O O O O O O O O O O Si Si O O Si O O Si O O O O O O O Hf Hf O O Hf O O O Hf O O Hf O Hf O O Hf O Hf O O Hf Hf O O Hf O O Hf O O O O Hf Hf Hf O O O O O Hf O Hf O O O O O O O O Hf Hf O O O Hf Hf Hf O O O O O O Hf Hf O O O O Ta Ba O Ba Ta O O Ta Ta O O O O Ta O O O Ta O O O O", "tags": "0001010000110101000111100111100111110110010100100001100100011101111000111121211111212121212121111122121121212222111221222221121112212212122212221111111111111111111111111", "positions_angstrom": [[9.522, 5.212, 6.547], [1.116, 10.161, 7.757], [8.882, 2.516, 6.54], [1.526, 9.876, 11.86], [2.77, 6.05, 5.714], [8.237, 2.925, 12.525], [8.828, 3.955, 5.763], [6.67, 3.954, 9.113], [2.35, 8.626, 5.832], [1.227, 9.735, 6.168], [0.479, 7.48, 12.549], [9.228, 5.501, 12.62], [7.623, 1.512, 6.273], [4.591, 8.316, 10.168], [9.323, 7.994, 6.486], [3.4, 4.424, 9.288], [2.025, 3.406, 5.452], [4.542, 7.228, 8.997], [2.175, 1.933, 7.502], [2.703, 0.401, 11.299], [8.596, 1.196, 10.627], [0.75, 1.88, 9.632], [2.32, 1.917, 11.706], [5.944, 7.46, 8.179], [6.15, 8.318, 6.799], [4.09, 10.294, 11.826], [9.435, 7.056, 12.14], [10.278, 8.037, 9.542], [2.768, 0.31, 9.669], [8.635, 5.38, 7.914], [1.447, 2.0, 6.045], [7.374, 9.378, 10.581], [6.208, 2.082, 11.035], [7.24, 9.206, 12.203], [9.229, 4.04, 11.878], [1.33, 2.864, 10.813], [1.71, 0.561, 5.324], [4.273, 3.106, 9.592], [5.81, 8.523, 12.524], [3.375, 7.465, 6.282], [9.518, 6.581, 5.704], [7.555, 1.623, 11.817], [7.717, 8.217, 6.379], [4.248, 5.764, 9.638], [3.365, 7.484, 7.908], [2.111, 4.739, 6.428], [1.617, 8.239, 11.67], [8.258, 4.146, 8.89], [6.875, 0.624, 7.439], [3.033, 4.495, 7.724], [9.944, 7.774, 7.992], [7.382, 0.271, 12.74], [0.247, 3.43, 11.887], [5.924, 9.937, 6.891], [8.842, 2.826, 8.138], [9.917, 9.577, 9.902], [4.935, 7.755, 5.827], [0.576, 4.932, 6.926], [10.242, 9.147, 5.798], [1.314, 7.87, 10.096], [8.484, 10.296, 9.831], [5.805, 2.655, 9.57], [5.98, 1.523, 8.431], [9.38, 7.079, 10.505], [4.427, 8.702, 11.724], [8.922, 4.3, 10.328], [8.397, 8.171, 12.689], [1.67, 0.915, 8.655], [10.326, 1.927, 6.168], [8.086, 10.448, 8.284], [2.063, 4.183, 10.197], [3.103, 7.846, 12.184], [10.618, 9.036, 18.084], [10.22, 6.499, 18.748], [1.5, 4.858, 24.262], [1.503, 10.642, 18.764], [8.506, 6.302, 22.732], [1.471, 1.281, 16.839], [3.295, 1.434, 18.544], [10.156, 8.032, 20.165], [8.654, 1.486, 16.257], [1.532, 1.292, 20.511], [6.749, 2.467, 22.256], [10.199, 2.626, 20.175], [1.494, 2.414, 24.2], [8.446, 6.962, 16.939], [3.249, 3.71, 23.838], [1.588, 6.573, 20.583], [6.75, 3.717, 23.843], [5.022, 3.759, 20.518], [5.004, 10.108, 24.259], [3.24, 2.721, 20.17], [10.247, 7.71, 22.241], [3.238, 8.089, 20.142], [8.519, 1.465, 20.698], [1.437, 9.146, 20.27], [6.917, 2.429, 16.864], [5.076, 10.54, 18.757], [6.754, 10.437, 22.446], [8.506, 10.114, 24.257], [6.808, 2.514, 20.151], [3.254, 5.181, 22.447], [0.329, 3.04, 15.291], [6.865, 8.0, 20.111], [10.25, 10.436, 22.435], [8.487, 6.55, 20.576], [3.248, 2.46, 22.251], [8.529, 3.862, 20.028], [5.004, 1.051, 22.737], [10.254, 8.963, 23.825], [1.501, 1.048, 22.724], [10.242, 2.464, 22.245], [6.17, 3.538, 15.401], [3.049, 1.105, 14.678], [8.509, 9.07, 20.135], [8.502, 2.422, 24.208], [5.004, 6.299, 22.735], [5.068, 5.855, 17.088], [3.255, 8.962, 23.829], [6.764, 7.715, 22.25], [3.257, 7.708, 22.246], [3.256, 10.433, 22.438], [4.998, 4.86, 24.267], [5.062, 9.12, 20.287], [4.887, 6.567, 20.532], [1.503, 7.666, 24.194], [5.003, 1.242, 20.507], [1.531, 5.324, 18.976], [8.569, 5.269, 18.632], [8.513, 7.671, 24.207], [6.753, 5.187, 22.453], [6.422, 8.823, 18.163], [8.501, 1.055, 22.73], [1.503, 6.294, 22.728], [5.004, 5.156, 19.073], [4.996, 2.417, 24.212], [6.774, 1.218, 18.594], [5.009, 7.667, 24.205], [8.503, 4.865, 24.264], [10.252, 5.181, 22.443], [3.248, 4.216, 18.685], [6.759, 8.964, 23.835], [10.249, 3.711, 23.834], [1.504, 10.108, 24.249], [10.28, 1.399, 18.575], [9.925, 8.437, 15.18], [4.443, 4.75, 13.359], [3.141, 7.581, 16.59], [0.646, 10.624, 14.618], [1.956, 8.813, 16.004], [1.688, 4.885, 14.224], [3.315, 1.871, 16.27], [3.434, 6.395, 15.169], [6.367, 6.471, 15.08], [5.019, 5.006, 15.021], [6.392, 7.26, 16.848], [4.854, 8.353, 16.31], [1.168, 6.353, 16.641], [1.459, 3.852, 20.417], [3.255, 9.419, 18.443], [10.282, 7.692, 16.769], [3.491, 3.689, 15.833], [6.796, 6.378, 18.712], [6.432, 3.771, 18.427], [10.074, 2.579, 16.894], [8.528, 3.843, 17.07], [3.054, 6.83, 18.476], [10.6, 3.962, 18.306], [5.08, 1.228, 16.715]]}, "run_times": ["melt and quench of 2 cells with the learned potential PET-MAD, 64 runs (169 atoms): 2,035 to 5,130 s each on 4 vCPUs (AMD EPYC, Intel Xeon).", "r²SCAN relaxation, 128 runs (169 atoms): 124 to 1,449 s each on 16 vCPUs (AMD EPYC, Intel Xeon).", "HSE06 single point, 4 runs (169 atoms): 440 to 736 s each on 16 vCPUs (AMD EPYC, Intel Xeon)."]}